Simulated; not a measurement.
{"formula": "Bi2NiPtO6", "space_group": "R3", "property": "lattice thermal conductivity", "of": {"temperature_K": 300}, "method": {"name": "the phonons' Boltzmann equation with three-phonon, four-phonon and isotope scattering but none by spins, and wave-like tunnelling between branches, on forces from r²SCAN+U", "program": "The DFT code, phono3py 4.13 and FourPhonon 1.3, with our own scripts for the force constants", "known_error": "In our test of r²SCAN near 300 K on 44 crystals that are bonded in three dimensions, it lay typically 13% above single crystals' measured values and 50% above polycrystals', and one in ten was off by a factor of 2. None of those was a metal or a magnet, or held hydrogen."}, "notes": ["Ni and Pt are ordered here on sites with like surroundings, over which a real sample may mix them at random. The conductivity is the ordered model's. Scattering by disorder is left out, so the disordered alloy's may be several times lower, above all where it mixes unlike masses.", "The conductivity is a mean over directions, for the perfect lattice as it is at 0 K, whether or not that survives to this temperature.", "The force constants were fitted to the forces in 70 randomly displaced supercells, with Born charges found by perturbation theory with PBEsol+U, on the crystal as relaxed in that, with a U of 6.2 eV on Ni.", "The strongest bonds set the cubic forces' share, which says little of a loosely held atom.", "The carriers' medians are weighted by the heat that each mode carries, and that of the free path needn't be the product of the other two. These medians follow whichever modes still carry the heat, so more scattering can raise them.", "Branches are counted from the lowest at each wavevector.", "The phonons' mesh has 1,215 wavevectors, and a listed mode's share of the heat is that of all its equivalent wavevectors together. The modes nearest Γ also stand for the longer waves that the mesh misses, so their shares, and those of the lowest frequencies, depend on the mesh.", "Tunnelling between branches is in the conductivity, and is left out of the shares of the heat and of the medians.", "An element's sites are numbered in the order in which the structure lists them.", "The heat capacity and the diffusivity too are the vibrations' alone.", "Wavevectors q are in the reciprocal axes of the conventional cell.", "The vibrations are calculated without spin–orbit coupling, which can shift them with such heavy atoms.", "The remaining notes are on the crystal's structure and ground state.", "In our tests on oxides of divalent Mn or Ni, the gap in r²SCAN with a U was mostly too narrow, by up to 1.8 eV.", "r²SCAN+U can choose the wrong magnetic order, or give one to a crystal that really has none."], "values": {"conductivity_W_per_m_K": 4.9, "conductivity_by_axis_W_per_m_K": {"a": 4.7, "b": 4.7, "c": 5.3}, "isotopically_pure_conductivity_W_per_m_K": 4.9, "conductivity_in_100_nm_grains_W_per_m_K": 2.9, "frequency_below_which_heat_is_carried_in_100_nm_grains_cm-1": {"50%": 51, "90%": 131}, "percent_of_heat_by_the_lowest_three_branches_in_100_nm_grains": 83, "lattice_thermal_diffusivity_mm2_per_s": 1.8, "isochoric_heat_capacity_MJ_per_m3_K": 2.69, "heat_carriers": {"median_free_path_nm": 63, "median_speed_km_per_s": 2.2, "median_lifetime_ps": 26, "percent_of_heat_capacity_that_carries_half_the_heat": 0.51}, "frequency_below_which_heat_is_carried_cm-1": {"50%": 40, "90%": 79}, "percent_of_heat_by_frequency_cm-1": {"0 to 20": 18, "20 to 40": 32, "40 to 60": 29, "60 to 80": 11, "80 to 100": 3, "100 to 120": 1, "120 to 140": 1, "140 to 160": 1, "over 160": 4}, "percent_of_heat_by_branch": {"1": 33, "2": 27, "3": 31, "4": 1, "5": 1, "6": 2, "7 to 30": 6}, "modes_that_carry_the_most_heat": [{"branch": 3, "at": "q = (0, 0, 1/5)", "equivalent_wavevectors": 2, "frequency_cm-1": 20, "speed_km_per_s": 4.0, "lifetime_ps": 300, "percent_of_heat": 7.1}, {"branch": 3, "at": "q = (1/9, 0, 0)", "equivalent_wavevectors": 6, "frequency_cm-1": 36, "speed_km_per_s": 4.6, "lifetime_ps": 37, "percent_of_heat": 5.6}, {"branch": 2, "at": "q = (0, 1/9, 1/5)", "equivalent_wavevectors": 6, "frequency_cm-1": 21, "speed_km_per_s": 2.2, "lifetime_ps": 110, "percent_of_heat": 3.2}, {"branch": 1, "at": "q = (0, 1/9, 1/5)", "equivalent_wavevectors": 6, "frequency_cm-1": 19, "speed_km_per_s": 2.2, "lifetime_ps": 110, "percent_of_heat": 3.1}, {"branch": 3, "at": "q = (1/9, 0, 1/5)", "equivalent_wavevectors": 6, "frequency_cm-1": 40, "speed_km_per_s": 4.3, "lifetime_ps": 26, "percent_of_heat": 2.8}, {"branch": 1, "at": "q = (1/9, 0, 0)", "equivalent_wavevectors": 6, "frequency_cm-1": 16, "speed_km_per_s": 2.2, "lifetime_ps": 81, "percent_of_heat": 2.8}, {"branch": 3, "at": "q = (0, 1/9, 1/5)", "equivalent_wavevectors": 6, "frequency_cm-1": 42, "speed_km_per_s": 4.4, "lifetime_ps": 23, "percent_of_heat": 2.6}, {"branch": 2, "at": "q = (1/9, 0, 0)", "equivalent_wavevectors": 6, "frequency_cm-1": 20, "speed_km_per_s": 2.5, "lifetime_ps": 57, "percent_of_heat": 2.6}], "heat_capacity_weighted_anharmonic_linewidth_percent_of_frequency": 3.4, "cubic_forces_at_classical_thermal_displacements_percent_of_harmonic": 15, "four_phonon_percent_of_heat_carrying_phonons_scattering": 5, "tunnelling_percent_of_conductivity": 7}, "structure": {"cell": {"a": 5.645, "c": 13.647}, "sites": [["Bi", "3a", 0, 0, 0], ["Bi", "3a", 0, 0, 0.4953], ["Ni", "3a", 0, 0, 0.2259], ["Pt", "3a", 0, 0, 0.7185], ["O", "9b", 0.097, 0.3536, 0.791], ["O", "9b", 0.0997, 0.7386, 0.2922]], "relaxed_in": "r²SCAN+U (U = 2.4 eV on Ni)", "starting_structure": "a calculated one from the Alexandria database"}, "ground_state": {"method": "r²SCAN+U", "program": "dft", "energy_above_hull_meV_per_atom": 49, "magnetic_order": "antiferromagnetic"}, "notes_on_the_results": {"notes": ["The forces are those of the antiferromagnetic state that was calculated, at 0 K. Its spins then have less symmetry than the crystal, so the fit averages the force constants over their domains, and misses the harmonic forces by 0.9%. Heat that the spins carry is left out, and so is their scattering of phonons. That scattering would lower the lattice's part, above all where the spins are disordered. In our test at 300 K, MnF₂, MnO and MnTe, and NiO and Fe₂O₃ with a U, came out at 0.7 to 1.4 times their measured conductivities, but Cr₂O₃ at 3.4 times.", "The conductivity would be 5% higher without four-phonon scattering, and unchanged in the relaxation-time approximation.", "Our own correction for the longest sound waves, which phono3py's mesh samples poorly, gives 12% of the conductivity.", "The grains' walls are taken to scatter every phonon. The conductivity in grains includes 0.35 W/(m K) of tunnelling, which was calculated again with the walls' scattering added to the modes' widths.", "Tunnelling isn't calculated again for the mean values without four-phonon scattering and with one isotope of each element, but is held at 0.35 W/(m K).", "By the fitted force constants, the lowest optical mode at Γ is 84 cm⁻¹, moving the atoms mostly perpendicular to c, with 77% of its kinetic energy on Bi (53% on Bi2 and 24% on Bi1) and 12% on Pt; and the lowest mode of the waves that double the cell, at q = (1/2, 0, 1/2), is 61 cm⁻¹, with 59% of its kinetic energy on Bi (39% on Bi2 and 20% on Bi1), 26% on Pt and 14% on O. A mode can be low because its atoms are heavy, so these shares needn't show which atom is held most loosely.", "A separate calculation of its harmonic spectrum, by frozen waves, found no imaginary mode at its own wavevectors."]}, "run_times": {"this_property": ["Drawing of randomly displaced supercells: 2 s on 4 vCPUs (AMD EPYC).", "r²SCAN+U single point, 74 runs (spin-polarised): from 21 s (60 atoms, 2×2×2 k-mesh) to 5.6 min (100 atoms, 18 k-points) on 16 vCPUs, summing to 1.7 h.", "PBEsol+U single point (20 atoms, 32 k-points, spin-polarised): 25 s on 4 vCPUs (Intel Xeon).", "PBEsol+U single point (20 atoms, 168 k-points, spin-polarised): 48 s on 16 vCPUs (Intel Xeon).", "PBEsol+U relaxation (20 atoms, 32 k-points, spin-polarised, 6 steps): 20 s on 16 vCPUs (Intel Xeon).", "PBEsol+U single point with band energies, 2 runs (20 atoms, 168 k-points, spin-polarised): 53 s (bands at 37 k-points) and 78 s (bands at 134 k-points) on 16 vCPUs (Intel Xeon).", "PBEsol+U DFPT permittivity and Born charges with their ground state (20 atoms, 108 k-points, further k-points of its own for the field's response, spin-polarised): 3.3 min on 16 vCPUs (AMD EPYC).", "phono3py and FourPhonon, phonon Boltzmann transport with three-phonon scattering and randomly sampled four-phonon processes, after a fit of force constants to given forces (10 atoms, 1,215 three-phonon q-points): 5.4 min on 16 vCPUs (AMD EPYC).", "Together these used 30 vCPU-hours."]}}